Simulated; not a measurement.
{"material": "amorphous Ga₀.₉Ti₀.₁O₁.₅₅ on GaN", "family": "amorphous insulators on GaN and silicon carbide", "design": {"channel": "GaN", "host": "Ga", "guest": "Ti", "share": 0.1, "nitrogen": 0}, "what": "one periodic stack of amorphous Ga₀.₉Ti₀.₁O₁.₅₅ and GaN(0001), with two interfaces", "formula": "Ga164Ti5H18N120O85", "method": "Quenched from the melt with the learned potential PET-MAD, and partly relaxed in r²SCAN with the channel's inner planes held. The barriers use this stack's line-up, HSE06 edges for the channel, and dielectric-dependent PBE0 edges for the vibrating glass. The channel is two mirrored halves, whose backs are capped with hydrogen and face each other across a gap.", "check_against_measurements": {"summary": "Barriers for holes were compared with 18 photoemission values from three groups, mostly of simple oxides on GaN. A change of insulator within one group's values was 0.63 eV off, against 1.03 eV for predicting no change, but among the metal oxides alone it was hardly better than predicting no change. Barriers for electrons failed the same check (1.6 eV off, no better than no change), and oxynitrides, the interface's own dipole and the other properties are unchecked.", "properties": {"barrier for holes": {"bar": "missed, with an error in a change of 0.63 eV, where 0.5 was allowed and predicting no change gives 1.03", "least_change_taken_as_resolved": "0.65 eV"}}, "failed": {"barrier for electrons": "an error in a change of 1.63 eV, against a bar of 0.50 and 1.60 for predicting no change"}}, "known_limit": "Against 12 measured cases on GaN and SiC, ten of this method's conduction edges were within about 0.8 eV, as often high as low. MgO's was about 3 eV too low, and that of an oxide of Al and Ti 1.5 eV too high. So a change in the barrier for electrons between insulators was no better than predicting none.", "caveats": ["By our own rule, a cell is partly crystallised if its cations' strongest Bragg peak is over half a perfect crystal's. Glassy ones have 0.15 to 0.4 of it, and some lie between.", "The hybrid's gaps of these glasses can miss those of real films by about 2 eV either way. Silica's is 9.9 eV against a measured 8.9 (Afanas'ev and Stesmans, 2000), and MgO's barriers on GaN are 2.3 eV for holes and 0.1 for electrons, against a measured 1.2 and 2.8 (Supardan and colleagues, 2019)."], "against_photoemission": "This very pair wasn't compared. In the check's Ga₂O₃ on GaN, the insulator's conduction edge over the channel's valence edge is 0.38 eV below one group's measured value, and the barrier for holes is within 0.1 eV of one group's measured value. This design may miss by another amount.", "quench_ps": 13.8, "partly_crystallised": false, "strongest_bragg_peak_of_the_cations": 0.274, "barriers_ev": {"electrons": 0.593, "holes": 1.092}, "r2scan_gap_at_one_k_point_ev": 2.248, "largest_force_left_ev_angstrom": 0.13, "structure_from_learned_potential": {"lattice_angstrom": [[9.567, 5.524, 0.0], [-9.567, 5.524, 0.0], [0.0, 0.0, 45.781]], "sites_fractional": [["Ga", 0.0077, 0.5071, 0.6134], ["Ga", 0.1721, 0.8394, 0.6124], ["Ga", 0.0044, 0.0023, 0.6128], ["Ga", 0.1741, 0.3384, 0.6144], ["Ga", 0.3375, 0.6678, 0.6118], ["Ga", 0.3381, 0.1702, 0.6139], ["Ga", 0.5094, 0.5018, 0.6134], ["Ga", 0.6757, 0.8389, 0.6121], ["Ga", 0.5073, 0.0081, 0.6133], ["Ga", 0.6728, 0.3332, 0.6117], ["Ga", 0.8389, 0.6706, 0.6123], ["Ga", 0.8392, 0.1709, 0.6108], ["N", 0.1723, 0.6727, 0.5985], ["N", 0.3385, 0.0046, 0.5989], ["N", 0.1712, 0.17, 0.5995], ["N", 0.3423, 0.5022, 0.5991], ["N", 0.5058, 0.8381, 0.6001], ["N", 0.5051, 0.3344, 0.5992], ["N", 0.6714, 0.669, 0.5986], ["N", 0.8407, 0.0042, 0.5977], ["N", 0.672, 0.169, 0.5972], ["N", 0.8386, 0.5033, 0.5988], ["N", 0.0042, 0.8362, 0.5986], ["N", 0.0087, 0.3408, 0.5996], ["Ga", 0.167, 0.6674, 0.5561], ["Ga", 0.3341, 0.0009, 0.5564], ["Ga", 0.1673, 0.1672, 0.5567], ["Ga", 0.3344, 0.4997, 0.5565], ["Ga", 0.5008, 0.8344, 0.5567], ["Ga", 0.5003, 0.3333, 0.5565], ["Ga", 0.667, 0.6665, 0.5561], ["Ga", 0.8345, 0.0004, 0.5557], ["Ga", 0.6669, 0.1667, 0.5555], ["Ga", 0.8342, 0.5004, 0.5563], ["Ga", 0.0005, 0.8338, 0.5561], ["Ga", 0.0018, 0.3349, 0.5566], ["N", 0.0, 0.5, 0.5422], ["N", 0.1667, 0.8333, 0.5422], ["N", 0.0, 0.0, 0.5422], ["N", 0.1667, 0.3333, 0.5422], ["N", 0.3333, 0.6667, 0.5422], ["N", 0.3333, 0.1667, 0.5422], ["N", 0.5, 0.5, 0.5422], ["N", 0.6667, 0.8333, 0.5422], ["N", 0.5, 0.0, 0.5422], ["N", 0.6667, 0.3333, 0.5422], ["N", 0.8333, 0.6667, 0.5422], ["N", 0.8333, 0.1667, 0.5422], ["Ga", 0.0, 0.5, 0.4994], ["Ga", 0.1667, 0.8333, 0.4994], ["Ga", 0.0, 0.0, 0.4994], ["Ga", 0.1667, 0.3333, 0.4994], ["Ga", 0.3333, 0.6667, 0.4994], ["Ga", 0.3333, 0.1667, 0.4994], ["Ga", 0.5, 0.5, 0.4994], ["Ga", 0.6667, 0.8333, 0.4994], ["Ga", 0.5, 0.0, 0.4994], ["Ga", 0.6667, 0.3333, 0.4994], ["Ga", 0.8333, 0.6667, 0.4994], ["Ga", 0.8333, 0.1667, 0.4994], ["N", 0.1667, 0.6667, 0.4854], ["N", 0.3333, 1.0, 0.4854], ["N", 0.1667, 0.1667, 0.4854], ["N", 0.3333, 0.5, 0.4854], ["N", 0.5, 0.8333, 0.4854], ["N", 0.5, 0.3333, 0.4854], ["N", 0.6667, 0.6667, 0.4854], ["N", 0.8333, 1.0, 0.4854], ["N", 0.6667, 0.1667, 0.4854], ["N", 0.8333, 0.5, 0.4854], ["N", 0.0, 0.8333, 0.4854], ["N", 1.0, 0.3333, 0.4854], ["Ga", 0.1667, 0.6667, 0.4427], ["Ga", 0.3333, 1.0, 0.4427], ["Ga", 0.1667, 0.1667, 0.4427], ["Ga", 0.3333, 0.5, 0.4427], ["Ga", 0.5, 0.8333, 0.4427], ["Ga", 0.5, 0.3333, 0.4427], ["Ga", 0.6667, 0.6667, 0.4427], ["Ga", 0.8333, 1.0, 0.4427], ["Ga", 0.6667, 0.1667, 0.4427], ["Ga", 0.8333, 0.5, 0.4427], ["Ga", 0.0, 0.8333, 0.4427], ["Ga", 1.0, 0.3333, 0.4427], ["N", 0.0, 0.5, 0.4287], ["N", 0.1667, 0.8333, 0.4287], ["N", 0.0, 0.0, 0.4287], ["N", 0.1667, 0.3333, 0.4287], ["N", 0.3333, 0.6667, 0.4287], ["N", 0.3333, 0.1667, 0.4287], ["N", 0.5, 0.5, 0.4287], ["N", 0.6667, 0.8333, 0.4287], ["N", 0.5, 0.0, 0.4287], ["N", 0.6667, 0.3333, 0.4287], ["N", 0.8333, 0.6667, 0.4287], ["N", 0.8333, 0.1667, 0.4287], ["Ga", 0.0, 0.5, 0.3859], ["Ga", 0.1667, 0.8333, 0.3859], ["Ga", 0.0, 0.0, 0.3859], ["Ga", 0.1667, 0.3333, 0.3859], ["Ga", 0.3333, 0.6667, 0.3859], ["Ga", 0.3333, 0.1667, 0.3859], ["Ga", 0.5, 0.5, 0.3859], ["Ga", 0.6667, 0.8333, 0.3859], ["Ga", 0.5, 0.0, 0.3859], ["Ga", 0.6667, 0.3333, 0.3859], ["Ga", 0.8333, 0.6667, 0.3859], ["Ga", 0.8333, 0.1667, 0.3859], ["N", 0.1667, 0.6667, 0.372], ["N", 0.3333, 1.0, 0.372], ["N", 0.1667, 0.1667, 0.372], ["N", 0.3333, 0.5, 0.372], ["N", 0.5, 0.8333, 0.372], ["N", 0.5, 0.3333, 0.372], ["N", 0.6667, 0.6667, 0.372], ["N", 0.8333, 1.0, 0.372], ["N", 0.6667, 0.1667, 0.372], ["N", 0.8333, 0.5, 0.372], ["N", 0.0, 0.8333, 0.372], ["N", 1.0, 0.3333, 0.372], ["H", 0.3333, 1.0, 0.3497], ["H", 0.1667, 0.1667, 0.3497], ["H", 0.3333, 0.5, 0.3497], ["H", 0.5, 0.8333, 0.3497], ["H", 0.6667, 0.6667, 0.3497], ["H", 0.6667, 0.1667, 0.3497], ["H", 0.8333, 0.5, 0.3497], ["H", 0.0, 0.8333, 0.3497], ["H", 1.0, 0.3333, 0.3497], ["Ga", 0.0033, 0.5021, 0.0016], ["Ga", 0.1663, 0.8288, 0.0009], ["Ga", 0.0025, 0.9966, 0.0012], ["Ga", 0.1681, 0.3317, 0.0027], ["Ga", 0.3357, 0.6653, 0.9987], ["Ga", 0.3297, 0.1591, 0.9995], ["Ga", 0.498, 0.4935, 0.0006], ["Ga", 0.6647, 0.8317, 0.0015], ["Ga", 0.4982, 0.9961, 0.9973], ["Ga", 0.6664, 0.3277, 0.0002], ["Ga", 0.8289, 0.6654, 0.9993], ["Ga", 0.8353, 0.1655, 0.9999], ["N", 0.1706, 0.6659, 0.0147], ["N", 0.3339, 0.997, 0.0134], ["N", 0.1663, 0.1634, 0.0149], ["N", 0.335, 0.4985, 0.0145], ["N", 0.4998, 0.8337, 0.014], ["N", 0.4973, 0.3256, 0.0143], ["N", 0.6626, 0.6633, 0.0141], ["N", 0.8351, 0.999, 0.0138], ["N", 0.6668, 0.1606, 0.013], ["N", 0.8333, 0.5001, 0.0135], ["N", 0.9968, 0.8277, 0.0143], ["N", 0.9992, 0.3317, 0.0142], ["Ga", 0.168, 0.667, 0.0569], ["Ga", 0.3342, 1.0, 0.0562], ["Ga", 0.1671, 0.1661, 0.0572], ["Ga", 0.3343, 0.5009, 0.0568], ["Ga", 0.4995, 0.8337, 0.0563], ["Ga", 0.4994, 0.332, 0.0566], ["Ga", 0.6662, 0.6661, 0.0568], ["Ga", 0.8337, 0.0002, 0.0567], ["Ga", 0.6661, 0.1651, 0.0561], ["Ga", 0.8332, 0.5003, 0.0564], ["Ga", 0.9994, 0.8321, 0.0568], ["Ga", 0.9995, 0.3329, 0.057], ["N", 0.0, 0.5, 0.0707], ["N", 0.1667, 0.8333, 0.0707], ["N", 0.0, 0.0, 0.0707], ["N", 0.1667, 0.3333, 0.0707], ["N", 0.3333, 0.6667, 0.0707], ["N", 0.3333, 0.1667, 0.0707], ["N", 0.5, 0.5, 0.0707], ["N", 0.6667, 0.8333, 0.0707], ["N", 0.5, 0.0, 0.0707], ["N", 0.6667, 0.3333, 0.0707], ["N", 0.8333, 0.6667, 0.0707], ["N", 0.8333, 0.1667, 0.0707], ["Ga", 0.0, 0.5, 0.1135], ["Ga", 0.1667, 0.8333, 0.1135], ["Ga", 0.0, 0.0, 0.1135], ["Ga", 0.1667, 0.3333, 0.1135], ["Ga", 0.3333, 0.6667, 0.1135], ["Ga", 0.3333, 0.1667, 0.1135], ["Ga", 0.5, 0.5, 0.1135], ["Ga", 0.6667, 0.8333, 0.1135], ["Ga", 0.5, 0.0, 0.1135], ["Ga", 0.6667, 0.3333, 0.1135], ["Ga", 0.8333, 0.6667, 0.1135], ["Ga", 0.8333, 0.1667, 0.1135], ["N", 0.1667, 0.6667, 0.1274], ["N", 0.3333, 1.0, 0.1274], ["N", 0.1667, 0.1667, 0.1274], ["N", 0.3333, 0.5, 0.1274], ["N", 0.5, 0.8333, 0.1274], ["N", 0.5, 0.3333, 0.1274], ["N", 0.6667, 0.6667, 0.1274], ["N", 0.8333, 1.0, 0.1274], ["N", 0.6667, 0.1667, 0.1274], ["N", 0.8333, 0.5, 0.1274], ["N", 0.0, 0.8333, 0.1274], ["N", 1.0, 0.3333, 0.1274], ["Ga", 0.1667, 0.6667, 0.1702], ["Ga", 0.3333, 1.0, 0.1702], ["Ga", 0.1667, 0.1667, 0.1702], ["Ga", 0.3333, 0.5, 0.1702], ["Ga", 0.5, 0.8333, 0.1702], ["Ga", 0.5, 0.3333, 0.1702], ["Ga", 0.6667, 0.6667, 0.1702], ["Ga", 0.8333, 1.0, 0.1702], ["Ga", 0.6667, 0.1667, 0.1702], ["Ga", 0.8333, 0.5, 0.1702], ["Ga", 0.0, 0.8333, 0.1702], ["Ga", 1.0, 0.3333, 0.1702], ["N", 0.0, 0.5, 0.1842], ["N", 0.1667, 0.8333, 0.1842], ["N", 0.0, 0.0, 0.1842], ["N", 0.1667, 0.3333, 0.1842], ["N", 0.3333, 0.6667, 0.1842], ["N", 0.3333, 0.1667, 0.1842], ["N", 0.5, 0.5, 0.1842], ["N", 0.6667, 0.8333, 0.1842], ["N", 0.5, 0.0, 0.1842], ["N", 0.6667, 0.3333, 0.1842], ["N", 0.8333, 0.6667, 0.1842], ["N", 0.8333, 0.1667, 0.1842], ["Ga", 0.0, 0.5, 0.2269], ["Ga", 0.1667, 0.8333, 0.2269], ["Ga", 0.0, 0.0, 0.2269], ["Ga", 0.1667, 0.3333, 0.2269], ["Ga", 0.3333, 0.6667, 0.2269], ["Ga", 0.3333, 0.1667, 0.2269], ["Ga", 0.5, 0.5, 0.2269], ["Ga", 0.6667, 0.8333, 0.2269], ["Ga", 0.5, 0.0, 0.2269], ["Ga", 0.6667, 0.3333, 0.2269], ["Ga", 0.8333, 0.6667, 0.2269], ["Ga", 0.8333, 0.1667, 0.2269], ["N", 0.1667, 0.6667, 0.2409], ["N", 0.3333, 1.0, 0.2409], ["N", 0.1667, 0.1667, 0.2409], ["N", 0.3333, 0.5, 0.2409], ["N", 0.5, 0.8333, 0.2409], ["N", 0.5, 0.3333, 0.2409], ["N", 0.6667, 0.6667, 0.2409], ["N", 0.8333, 1.0, 0.2409], ["N", 0.6667, 0.1667, 0.2409], ["N", 0.8333, 0.5, 0.2409], ["N", 0.0, 0.8333, 0.2409], ["N", 1.0, 0.3333, 0.2409], ["H", 0.3333, 1.0, 0.2632], ["H", 0.1667, 0.1667, 0.2632], ["H", 0.3333, 0.5, 0.2632], ["H", 0.5, 0.8333, 0.2632], ["H", 0.6667, 0.6667, 0.2632], ["H", 0.6667, 0.1667, 0.2632], ["H", 0.8333, 0.5, 0.2632], ["H", 0.0, 0.8333, 0.2632], ["H", 1.0, 0.3333, 0.2632], ["Ga", 0.6058, 0.231, 0.8642], ["O", 0.0183, 0.8352, 0.7491], ["O", 0.4902, 0.4495, 0.9605], ["O", 0.8743, 0.1724, 0.9578], ["Ga", 0.0547, 0.6948, 0.7401], ["Ga", 0.7287, 0.8493, 0.8167], ["Ga", 0.9925, 0.7922, 0.8353], ["O", 0.5428, 0.5068, 0.6543], ["O", 0.9557, 0.5033, 0.9104], ["Ga", 0.3552, 0.0236, 0.6753], ["O", 0.1978, 0.3444, 0.6543], ["O", 0.2223, 0.5686, 0.7013], ["O", 0.5132, 0.6757, 0.6912], ["O", 0.3349, 0.5876, 0.8212], ["O", 0.6096, 0.8219, 0.8516], ["Ti", 0.4628, 0.3706, 0.8311], ["O", 0.8261, 0.3138, 0.8057], ["Ga", 0.1236, 0.5209, 0.888], ["Ga", 0.6727, 0.971, 0.7624], ["Ga", 0.4112, 0.7238, 0.8508], ["O", 0.8508, 0.1103, 0.8765], ["O", 0.8113, 0.8943, 0.9108], ["O", 0.1713, 0.2742, 0.8574], ["O", 0.7688, 0.5978, 0.7524], ["O", 0.7628, 0.4052, 0.8585], ["O", 0.0787, 0.3102, 0.7997], ["O", 0.7053, 0.5476, 0.9079], ["O", 0.9912, 0.979, 0.9605], ["O", 0.6953, 0.3356, 0.652], ["Ga", 0.7288, 0.7157, 0.927], ["O", 0.5143, 0.5028, 0.857], ["O", 0.1783, 0.8588, 0.6532], ["O", 0.8455, 0.6712, 0.6536], ["O", 0.3239, 0.3504, 0.8069], ["Ga", 0.6542, 0.4541, 0.9443], ["O", 0.0051, 0.999, 0.6537], ["O", 0.8229, 0.309, 0.7018], ["O", 0.9009, 0.6201, 0.8102], ["O", 0.5973, 0.2085, 0.9026], ["O", 0.2852, 0.9127, 0.7981], ["Ga", 0.939, 0.2473, 0.7211], ["O", 0.6506, 0.3123, 0.7557], ["O", 0.1186, 0.1228, 0.76], ["O", 0.1214, 0.0996, 0.9058], ["O", 0.17, 0.0236, 0.6976], ["Ga", 0.9093, 0.4725, 0.8305], ["O", 0.3233, 0.997, 0.7423], ["O", 0.4905, 0.9715, 0.9572], ["O", 0.3735, 0.341, 0.9078], ["O", 0.5485, 0.12, 0.8312], ["Ga", 0.7286, 0.5704, 0.7913], ["O", 0.0345, 0.5071, 0.9617], ["O", 0.3442, 0.1781, 0.6548], ["O", 0.5485, 0.0716, 0.7721], ["Ga", 0.3144, 0.312, 0.9458], ["O", 0.1726, 0.3329, 0.9619], ["O", 0.1728, 0.934, 0.8513], ["O", 0.1118, 0.3479, 0.7398], ["O", 0.8249, 0.1535, 0.6501], ["O", 0.8383, 0.8075, 0.699], ["Ga", 0.8284, 0.781, 0.7398], ["O", 0.7158, 0.8431, 0.6512], ["Ti", 0.1865, 0.4012, 0.8305], ["Ga", 0.7814, 0.4366, 0.7312], ["O", 0.3581, 0.6645, 0.9598], ["Ga", 0.073, 0.667, 0.9353], ["Ga", 0.8382, 0.5021, 0.6695], ["Ga", 0.7046, 0.938, 0.8831], ["O", 0.679, 0.8526, 0.9606], ["Ga", 0.4793, 0.1767, 0.7412], ["O", 0.2213, 0.7091, 0.754], ["O", 0.7574, 0.0201, 0.8026], ["O", 0.3021, 0.6367, 0.651], ["Ga", 0.3374, 0.51, 0.6784], ["Ti", 0.3802, 0.8836, 0.7698], ["O", 0.6095, 0.3887, 0.8078], ["Ga", 0.6906, 0.1714, 0.6742], ["Ga", 0.1803, 0.8258, 0.8839], ["O", 0.3465, 0.5234, 0.7601], ["O", 0.8305, 0.1524, 0.7533], ["O", 0.079, 0.3499, 0.9072], ["Ti", 0.2512, 0.3036, 0.7651], ["O", 0.4121, 0.2162, 0.8563], ["O", 0.5107, 0.8719, 0.7393], ["O", 0.2102, 0.6987, 0.9069], ["Ga", 0.2935, 0.162, 0.8882], ["Ga", 0.8467, 0.5426, 0.8873], ["O", 0.7842, 0.6424, 0.959], ["O", 0.1485, 0.823, 0.9613], ["Ga", 0.133, 0.9656, 0.9368], ["Ga", 0.4913, 0.0442, 0.9208], ["Ga", 0.5012, 0.7964, 0.9392], ["O", 0.3857, 0.2758, 0.7527], ["O", 0.9909, 0.1446, 0.6965], ["Ga", 0.8482, 0.9998, 0.9451], ["O", 0.3145, 0.5673, 0.8768], ["Ga", 0.1654, 0.0119, 0.7397], ["Ga", 0.6794, 0.6852, 0.6739], ["O", 0.0505, 0.7115, 0.6984], ["O", 0.0379, 0.8027, 0.913], ["Ga", 0.5169, 0.8451, 0.7006], ["O", 0.7434, 0.8495, 0.7612], ["O", 0.2876, 0.1401, 0.9589], ["O", 0.8862, 0.8688, 0.8327], ["O", 0.9916, 0.6672, 0.8629], ["Ga", 0.6386, 0.2324, 0.7948], ["O", 0.0113, 0.5423, 0.6537], ["O", 0.5161, 0.0521, 0.6524], ["O", 0.3423, 0.8404, 0.8582], ["Ga", 0.8421, 0.0151, 0.6722], ["Ga", 0.1744, 0.1922, 0.6796], ["Ga", 0.2008, 0.538, 0.7419], ["O", 0.3521, 0.8522, 0.6894], ["Ga", 0.0326, 0.1836, 0.8852], ["Ga", 0.0164, 0.8507, 0.6772], ["O", 0.6225, 0.6549, 0.8029], ["Ga", 0.3523, 0.9789, 0.8338], ["O", 0.6855, 0.0077, 0.6934], ["O", 0.4972, 0.1839, 0.6994], ["Ti", 0.1921, 0.6858, 0.6767], ["Ga", 0.8948, 0.1977, 0.7916], ["Ga", 0.4409, 0.5197, 0.8919], ["O", 0.4832, 0.8191, 0.7926], ["O", 0.347, 0.3552, 0.6962], ["Ga", 0.0241, 0.3498, 0.9447], ["O", 0.6682, 0.3174, 0.9606], ["O", 0.3099, 0.0111, 0.9069], ["O", 0.7032, 0.4803, 0.6979], ["O", 0.9637, 0.507, 0.7431], ["O", 0.5463, 0.6666, 0.9167], ["O", 0.062, 0.4649, 0.8479], ["Ga", 0.4553, 0.6418, 0.7885], ["O", 0.557, 0.9211, 0.9072], ["Ga", 0.5048, 0.3461, 0.6807]]}, "structure_after_r2scan": {"lattice_angstrom": [[9.567, 5.524, 0.0], [-9.567, 5.524, 0.0], [0.0, 0.0, 45.781]], "sites_fractional": [["Ga", 0.0038, 0.5057, 0.6138], ["Ga", 0.1699, 0.8392, 0.6122], ["Ga", 0.0009, 0.0006, 0.6127], ["Ga", 0.1705, 0.3363, 0.6141], ["Ga", 0.3346, 0.6667, 0.6115], ["Ga", 0.3357, 0.1693, 0.6133], ["Ga", 0.5054, 0.5008, 0.6129], ["Ga", 0.6729, 0.8365, 0.6123], ["Ga", 0.5048, 0.0065, 0.6126], ["Ga", 0.6699, 0.333, 0.6117], ["Ga", 0.8364, 0.6687, 0.6138], ["Ga", 0.8362, 0.168, 0.6103], ["N", 0.1688, 0.6712, 0.5987], ["N", 0.3364, 0.0038, 0.5986], ["N", 0.1683, 0.1681, 0.5994], ["N", 0.3385, 0.5008, 0.5989], ["N", 0.5036, 0.8365, 0.5999], ["N", 0.5026, 0.3341, 0.599], ["N", 0.6699, 0.6673, 0.5989], ["N", 0.8375, 0.0014, 0.5975], ["N", 0.6698, 0.1689, 0.5972], ["N", 0.8362, 0.5028, 0.5991], ["N", 0.0012, 0.8344, 0.599], ["N", 0.0053, 0.3395, 0.5996], ["Ga", 0.1664, 0.6672, 0.5562], ["Ga", 0.3338, 0.0007, 0.5562], ["Ga", 0.1668, 0.1669, 0.5567], ["Ga", 0.334, 0.4995, 0.5564], ["Ga", 0.5008, 0.8342, 0.5566], ["Ga", 0.5001, 0.3333, 0.5563], ["Ga", 0.6672, 0.6665, 0.5564], ["Ga", 0.8341, 0.9999, 0.5556], ["Ga", 0.6667, 0.1669, 0.5555], ["Ga", 0.834, 0.5007, 0.5565], ["Ga", 0.9997, 0.8333, 0.5563], ["Ga", 0.0014, 0.3349, 0.5566], ["N", 0.0, 0.5, 0.5422], ["N", 0.1667, 0.8333, 0.5422], ["N", 0.0, 0.0, 0.5422], ["N", 0.1667, 0.3333, 0.5422], ["N", 0.3333, 0.6667, 0.5422], ["N", 0.3333, 0.1667, 0.5422], ["N", 0.5, 0.5, 0.5422], ["N", 0.6667, 0.8333, 0.5422], ["N", 0.5, 0.0, 0.5422], ["N", 0.6667, 0.3333, 0.5422], ["N", 0.8333, 0.6667, 0.5422], ["N", 0.8333, 0.1667, 0.5422], ["Ga", 0.0, 0.5, 0.4994], ["Ga", 0.1667, 0.8333, 0.4994], ["Ga", 0.0, 0.0, 0.4994], ["Ga", 0.1667, 0.3333, 0.4994], ["Ga", 0.3333, 0.6667, 0.4994], ["Ga", 0.3333, 0.1667, 0.4994], ["Ga", 0.5, 0.5, 0.4994], ["Ga", 0.6667, 0.8333, 0.4994], ["Ga", 0.5, 0.0, 0.4994], ["Ga", 0.6667, 0.3333, 0.4994], ["Ga", 0.8333, 0.6667, 0.4994], ["Ga", 0.8333, 0.1667, 0.4994], ["N", 0.1667, 0.6667, 0.4854], ["N", 0.3333, 1.0, 0.4854], ["N", 0.1667, 0.1667, 0.4854], ["N", 0.3333, 0.5, 0.4854], ["N", 0.5, 0.8333, 0.4854], ["N", 0.5, 0.3333, 0.4854], ["N", 0.6667, 0.6667, 0.4854], ["N", 0.8333, 1.0, 0.4854], ["N", 0.6667, 0.1667, 0.4854], ["N", 0.8333, 0.5, 0.4854], ["N", 0.0, 0.8333, 0.4854], ["N", 1.0, 0.3333, 0.4854], ["Ga", 0.1667, 0.6667, 0.4427], ["Ga", 0.3333, 1.0, 0.4427], ["Ga", 0.1667, 0.1667, 0.4427], ["Ga", 0.3333, 0.5, 0.4427], ["Ga", 0.5, 0.8333, 0.4427], ["Ga", 0.5, 0.3333, 0.4427], ["Ga", 0.6667, 0.6667, 0.4427], ["Ga", 0.8333, 1.0, 0.4427], ["Ga", 0.6667, 0.1667, 0.4427], ["Ga", 0.8333, 0.5, 0.4427], ["Ga", 0.0, 0.8333, 0.4427], ["Ga", 1.0, 0.3333, 0.4427], ["N", 0.0, 0.5, 0.4287], ["N", 0.1667, 0.8333, 0.4287], ["N", 0.0, 0.0, 0.4287], ["N", 0.1667, 0.3333, 0.4287], ["N", 0.3333, 0.6667, 0.4287], ["N", 0.3333, 0.1667, 0.4287], ["N", 0.5, 0.5, 0.4287], ["N", 0.6667, 0.8333, 0.4287], ["N", 0.5, 0.0, 0.4287], ["N", 0.6667, 0.3333, 0.4287], ["N", 0.8333, 0.6667, 0.4287], ["N", 0.8333, 0.1667, 0.4287], ["Ga", 0.0, 0.5, 0.3859], ["Ga", 0.1667, 0.8333, 0.3859], ["Ga", 0.0, 0.0, 0.3859], ["Ga", 0.1667, 0.3333, 0.3859], ["Ga", 0.3333, 0.6667, 0.3859], ["Ga", 0.3333, 0.1667, 0.3859], ["Ga", 0.5, 0.5, 0.3859], ["Ga", 0.6667, 0.8333, 0.3859], ["Ga", 0.5, 0.0, 0.3859], ["Ga", 0.6667, 0.3333, 0.3859], ["Ga", 0.8333, 0.6667, 0.3859], ["Ga", 0.8333, 0.1667, 0.3859], ["N", 0.1667, 0.6667, 0.372], ["N", 0.3333, 1.0, 0.372], ["N", 0.1667, 0.1667, 0.372], ["N", 0.3333, 0.5, 0.372], ["N", 0.5, 0.8333, 0.372], ["N", 0.5, 0.3333, 0.372], ["N", 0.6667, 0.6667, 0.372], ["N", 0.8333, 1.0, 0.372], ["N", 0.6667, 0.1667, 0.372], ["N", 0.8333, 0.5, 0.372], ["N", 0.0, 0.8333, 0.372], ["N", 1.0, 0.3333, 0.372], ["H", 0.3333, 1.0, 0.3497], ["H", 0.1667, 0.1667, 0.3497], ["H", 0.3333, 0.5, 0.3497], ["H", 0.5, 0.8333, 0.3497], ["H", 0.6667, 0.6667, 0.3497], ["H", 0.6667, 0.1667, 0.3497], ["H", 0.8333, 0.5, 0.3497], ["H", 0.0, 0.8333, 0.3497], ["H", 1.0, 0.3333, 0.3497], ["Ga", 0.0004, 0.5028, 0.0015], ["Ga", 0.1633, 0.829, 0.0006], ["Ga", 0.9994, 0.9971, 0.0012], ["Ga", 0.1646, 0.3324, 0.0028], ["Ga", 0.3329, 0.6656, 0.9989], ["Ga", 0.3269, 0.1596, 0.9994], ["Ga", 0.4954, 0.4937, 0.0009], ["Ga", 0.6617, 0.832, 0.0016], ["Ga", 0.495, 0.9963, 0.9974], ["Ga", 0.664, 0.328, 0.0], ["Ga", 0.8263, 0.6661, 0.9991], ["Ga", 0.8325, 0.1654, 1.0], ["N", 0.1679, 0.6663, 0.0146], ["N", 0.3308, 0.9972, 0.0133], ["N", 0.1637, 0.1641, 0.0148], ["N", 0.3323, 0.4988, 0.0146], ["N", 0.4974, 0.8342, 0.0141], ["N", 0.4952, 0.3258, 0.0143], ["N", 0.6603, 0.6639, 0.0141], ["N", 0.8324, 0.9992, 0.0139], ["N", 0.6643, 0.161, 0.0129], ["N", 0.8308, 0.5008, 0.0134], ["N", 0.9944, 0.8285, 0.0142], ["N", 0.9962, 0.3322, 0.0143], ["Ga", 0.1677, 0.6671, 0.0568], ["Ga", 0.3337, 1.0, 0.0562], ["Ga", 0.1668, 0.1662, 0.0571], ["Ga", 0.334, 0.5009, 0.0569], ["Ga", 0.4991, 0.8338, 0.0564], ["Ga", 0.4991, 0.3319, 0.0566], ["Ga", 0.666, 0.6662, 0.0568], ["Ga", 0.8334, 0.0002, 0.0568], ["Ga", 0.6657, 0.1652, 0.0561], ["Ga", 0.8328, 0.5005, 0.0563], ["Ga", 0.999, 0.8322, 0.0567], ["Ga", 0.9992, 0.3331, 0.0571], ["N", 0.0, 0.5, 0.0707], ["N", 0.1667, 0.8333, 0.0707], ["N", 0.0, 0.0, 0.0707], ["N", 0.1667, 0.3333, 0.0707], ["N", 0.3333, 0.6667, 0.0707], ["N", 0.3333, 0.1667, 0.0707], ["N", 0.5, 0.5, 0.0707], ["N", 0.6667, 0.8333, 0.0707], ["N", 0.5, 0.0, 0.0707], ["N", 0.6667, 0.3333, 0.0707], ["N", 0.8333, 0.6667, 0.0707], ["N", 0.8333, 0.1667, 0.0707], ["Ga", 0.0, 0.5, 0.1135], ["Ga", 0.1667, 0.8333, 0.1135], ["Ga", 0.0, 0.0, 0.1135], ["Ga", 0.1667, 0.3333, 0.1135], ["Ga", 0.3333, 0.6667, 0.1135], ["Ga", 0.3333, 0.1667, 0.1135], ["Ga", 0.5, 0.5, 0.1135], ["Ga", 0.6667, 0.8333, 0.1135], ["Ga", 0.5, 0.0, 0.1135], ["Ga", 0.6667, 0.3333, 0.1135], ["Ga", 0.8333, 0.6667, 0.1135], ["Ga", 0.8333, 0.1667, 0.1135], ["N", 0.1667, 0.6667, 0.1274], ["N", 0.3333, 1.0, 0.1274], ["N", 0.1667, 0.1667, 0.1274], ["N", 0.3333, 0.5, 0.1274], ["N", 0.5, 0.8333, 0.1274], ["N", 0.5, 0.3333, 0.1274], ["N", 0.6667, 0.6667, 0.1274], ["N", 0.8333, 1.0, 0.1274], ["N", 0.6667, 0.1667, 0.1274], ["N", 0.8333, 0.5, 0.1274], ["N", 0.0, 0.8333, 0.1274], ["N", 1.0, 0.3333, 0.1274], ["Ga", 0.1667, 0.6667, 0.1702], ["Ga", 0.3333, 1.0, 0.1702], ["Ga", 0.1667, 0.1667, 0.1702], ["Ga", 0.3333, 0.5, 0.1702], ["Ga", 0.5, 0.8333, 0.1702], ["Ga", 0.5, 0.3333, 0.1702], ["Ga", 0.6667, 0.6667, 0.1702], ["Ga", 0.8333, 1.0, 0.1702], ["Ga", 0.6667, 0.1667, 0.1702], ["Ga", 0.8333, 0.5, 0.1702], ["Ga", 0.0, 0.8333, 0.1702], ["Ga", 1.0, 0.3333, 0.1702], ["N", 0.0, 0.5, 0.1842], ["N", 0.1667, 0.8333, 0.1842], ["N", 0.0, 0.0, 0.1842], ["N", 0.1667, 0.3333, 0.1842], ["N", 0.3333, 0.6667, 0.1842], ["N", 0.3333, 0.1667, 0.1842], ["N", 0.5, 0.5, 0.1842], ["N", 0.6667, 0.8333, 0.1842], ["N", 0.5, 0.0, 0.1842], ["N", 0.6667, 0.3333, 0.1842], ["N", 0.8333, 0.6667, 0.1842], ["N", 0.8333, 0.1667, 0.1842], ["Ga", 0.0, 0.5, 0.2269], ["Ga", 0.1667, 0.8333, 0.2269], ["Ga", 0.0, 0.0, 0.2269], ["Ga", 0.1667, 0.3333, 0.2269], ["Ga", 0.3333, 0.6667, 0.2269], ["Ga", 0.3333, 0.1667, 0.2269], ["Ga", 0.5, 0.5, 0.2269], ["Ga", 0.6667, 0.8333, 0.2269], ["Ga", 0.5, 0.0, 0.2269], ["Ga", 0.6667, 0.3333, 0.2269], ["Ga", 0.8333, 0.6667, 0.2269], ["Ga", 0.8333, 0.1667, 0.2269], ["N", 0.1667, 0.6667, 0.2409], ["N", 0.3333, 1.0, 0.2409], ["N", 0.1667, 0.1667, 0.2409], ["N", 0.3333, 0.5, 0.2409], ["N", 0.5, 0.8333, 0.2409], ["N", 0.5, 0.3333, 0.2409], ["N", 0.6667, 0.6667, 0.2409], ["N", 0.8333, 1.0, 0.2409], ["N", 0.6667, 0.1667, 0.2409], ["N", 0.8333, 0.5, 0.2409], ["N", 0.0, 0.8333, 0.2409], ["N", 1.0, 0.3333, 0.2409], ["H", 0.3333, 1.0, 0.2632], ["H", 0.1667, 0.1667, 0.2632], ["H", 0.3333, 0.5, 0.2632], ["H", 0.5, 0.8333, 0.2632], ["H", 0.6667, 0.6667, 0.2632], ["H", 0.6667, 0.1667, 0.2632], ["H", 0.8333, 0.5, 0.2632], ["H", 0.0, 0.8333, 0.2632], ["H", 1.0, 0.3333, 0.2632], ["Ga", 0.5844, 0.2301, 0.8634], ["O", 0.9987, 0.8292, 0.749], ["O", 0.4841, 0.4499, 0.9609], ["O", 0.8688, 0.1716, 0.9581], ["Ga", 0.041, 0.6927, 0.7387], ["Ga", 0.7151, 0.8628, 0.8152], ["Ga", 0.9734, 0.7958, 0.8352], ["O", 0.5245, 0.5021, 0.6542], ["O", 0.9392, 0.5034, 0.9103], ["Ga", 0.3486, 0.0181, 0.6742], ["O", 0.1893, 0.3399, 0.654], ["O", 0.216, 0.5642, 0.7004], ["O", 0.5071, 0.6712, 0.6921], ["O", 0.3162, 0.5899, 0.8218], ["O", 0.5957, 0.8283, 0.8515], ["Ti", 0.4366, 0.3676, 0.8315], ["O", 0.8038, 0.3203, 0.8047], ["Ga", 0.1078, 0.521, 0.888], ["Ga", 0.6562, 0.9789, 0.7618], ["Ga", 0.3975, 0.7261, 0.8517], ["O", 0.8367, 0.1124, 0.8778], ["O", 0.799, 0.8936, 0.9106], ["O", 0.1523, 0.2785, 0.8568], ["O", 0.7227, 0.6054, 0.7546], ["O", 0.7429, 0.404, 0.8584], ["O", 0.0562, 0.3158, 0.7993], ["O", 0.6909, 0.547, 0.9081], ["O", 0.9843, 0.9793, 0.9605], ["O", 0.6814, 0.3288, 0.6521], ["Ga", 0.7178, 0.7156, 0.927], ["O", 0.4938, 0.5032, 0.8569], ["O", 0.1755, 0.8594, 0.6531], ["O", 0.8407, 0.67, 0.6551], ["O", 0.299, 0.3472, 0.8069], ["Ga", 0.6476, 0.4553, 0.9445], ["O", 0.9958, 0.9955, 0.6537], ["O", 0.8208, 0.3107, 0.6965], ["O", 0.8779, 0.6229, 0.8106], ["O", 0.5767, 0.2049, 0.9018], ["O", 0.2611, 0.9012, 0.7975], ["Ga", 0.9267, 0.2513, 0.7198], ["O", 0.6243, 0.3114, 0.7556], ["O", 0.0956, 0.1174, 0.7608], ["O", 0.1072, 0.1006, 0.9055], ["O", 0.1519, 0.021, 0.6978], ["Ga", 0.8888, 0.4747, 0.8302], ["O", 0.299, 0.988, 0.7421], ["O", 0.4816, 0.972, 0.9573], ["O", 0.3592, 0.3427, 0.9082], ["O", 0.5251, 0.122, 0.83], ["Ga", 0.7043, 0.5783, 0.7943], ["O", 0.0253, 0.5069, 0.9615], ["O", 0.3412, 0.1749, 0.6542], ["O", 0.5252, 0.0716, 0.7715], ["Ga", 0.3081, 0.3135, 0.9465], ["O", 0.166, 0.3347, 0.962], ["O", 0.1551, 0.9325, 0.8507], ["O", 0.0964, 0.3501, 0.74], ["O", 0.8136, 0.1401, 0.6492], ["O", 0.827, 0.8089, 0.7], ["Ga", 0.8146, 0.7917, 0.7409], ["O", 0.7051, 0.8351, 0.6517], ["Ti", 0.1648, 0.4037, 0.8299], ["Ga", 0.7394, 0.4646, 0.7351], ["O", 0.3497, 0.6662, 0.9599], ["Ga", 0.057, 0.6658, 0.9351], ["Ga", 0.8316, 0.4716, 0.6739], ["Ga", 0.6916, 0.9388, 0.8832], ["O", 0.672, 0.8538, 0.9607], ["Ga", 0.4579, 0.1669, 0.7406], ["O", 0.2017, 0.6988, 0.7534], ["O", 0.7361, 0.0322, 0.8023], ["O", 0.2992, 0.6352, 0.6507], ["Ga", 0.3363, 0.5068, 0.677], ["Ti", 0.3594, 0.879, 0.7689], ["O", 0.5853, 0.3924, 0.8082], ["Ga", 0.682, 0.1613, 0.6724], ["Ga", 0.1615, 0.8243, 0.8834], ["O", 0.3384, 0.5221, 0.7608], ["O", 0.812, 0.1602, 0.7518], ["O", 0.0662, 0.3517, 0.9072], ["Ti", 0.2307, 0.2973, 0.7652], ["O", 0.3937, 0.2173, 0.857], ["O", 0.4965, 0.8705, 0.739], ["O", 0.1931, 0.699, 0.9065], ["Ga", 0.2817, 0.1627, 0.8896], ["Ga", 0.8299, 0.5406, 0.8871], ["O", 0.7772, 0.6432, 0.9589], ["O", 0.1383, 0.8216, 0.9611], ["Ga", 0.1233, 0.9643, 0.9369], ["Ga", 0.477, 0.0414, 0.9207], ["Ga", 0.4928, 0.7976, 0.9395], ["O", 0.3609, 0.2644, 0.7526], ["O", 0.9786, 0.1435, 0.6968], ["Ga", 0.8417, 0.9996, 0.9448], ["O", 0.3002, 0.5707, 0.8776], ["Ga", 0.144, 0.0088, 0.7395], ["Ga", 0.6742, 0.6766, 0.6743], ["O", 0.0478, 0.7133, 0.6978], ["O", 0.022, 0.8024, 0.9132], ["Ga", 0.5087, 0.8399, 0.7003], ["O", 0.7387, 0.8669, 0.7633], ["O", 0.2812, 0.1411, 0.9591], ["O", 0.8711, 0.8762, 0.831], ["O", 0.9712, 0.6694, 0.8627], ["Ga", 0.615, 0.2352, 0.7942], ["O", 0.0055, 0.5388, 0.6542], ["O", 0.5088, 0.0436, 0.6519], ["O", 0.3267, 0.8419, 0.8583], ["Ga", 0.8323, 0.0061, 0.6726], ["Ga", 0.1593, 0.1888, 0.6802], ["Ga", 0.204, 0.54, 0.7406], ["O", 0.345, 0.8476, 0.6893], ["Ga", 0.0196, 0.186, 0.8852], ["Ga", 0.005, 0.8445, 0.6767], ["O", 0.6044, 0.6662, 0.8045], ["Ga", 0.3322, 0.9728, 0.8326], ["O", 0.6773, 0.0037, 0.6938], ["O", 0.4819, 0.1751, 0.6994], ["Ti", 0.186, 0.6818, 0.6761], ["Ga", 0.874, 0.2072, 0.79], ["Ga", 0.4254, 0.5211, 0.8923], ["O", 0.4647, 0.8218, 0.7925], ["O", 0.3351, 0.3485, 0.6962], ["Ga", 0.0163, 0.3497, 0.9449], ["O", 0.6642, 0.3195, 0.9604], ["O", 0.293, 0.0095, 0.9077], ["O", 0.6839, 0.4795, 0.6971], ["O", 0.9184, 0.5096, 0.7417], ["O", 0.535, 0.6672, 0.9169], ["O", 0.0423, 0.4676, 0.8478], ["Ga", 0.4368, 0.6448, 0.7895], ["O", 0.5427, 0.9196, 0.9071], ["Ga", 0.4887, 0.3353, 0.6793]]}, "definitions": "The barrier for holes is the channel's valence edge less the insulator's, and that for electrons is the insulator's conduction edge less the channel's. By our own rule, the glass's valence edge passes over one filled level for every 20 anions, which in oxides usually puts it 0.2 to 0.7 eV under the highest, and with nitrogen can put it further. Its conduction edge passes over up to as many empty levels that are spread over fewer than ten atoms.", "run_times": ["r²SCAN and HSE06 on the channel's crystal (4 atoms): 11 s on 16 vCPUs (Intel Xeon).", "melt, quench and vibrations of the glass with PET-MAD, 6 runs (120 atoms): 1,070 to 3,274 s each on 4 vCPUs (AMD EPYC, Intel Xeon).", "r²SCAN relaxation of the glass in the DFT code, 6 runs (120 atoms): 166 to 704 s each on 16 vCPUs (AMD EPYC, Intel Xeon).", "levels of the glass in the DFT code, once with HSE06 and twice with dielectric-dependent PBE0, 6 runs (120 atoms): 421 to 1,448 s each on 16 vCPUs (AMD EPYC, Intel Xeon).", "melt and quench of the insulator on the channel with PET-MAD, 10 runs (302 atoms): 1,034 to 2,246 s each on 16 vCPUs (AMD EPYC, Intel Xeon).", "r²SCAN relaxation of the stack in the DFT code, 10 runs (392 atoms): 393 to 723 s each on 16 vCPUs (AMD EPYC, Intel Xeon)."]}